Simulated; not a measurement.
{"formula": "CsSm(CO3)2", "space_group": "C2/c", "property": "point defect", "of": {"defect": "Ba on Cs's site"}, "method": {"name": "r²SCAN supercell at one k-point, searched from several starting structures in PBEsol, corrected for its size, and set against HSE06's band edges", "program": "VASP 6.6.1, with our DFT code for the band edges and the permittivity, and pydefect 0.10.1 for the correction"}, "notes": ["Charges from +1 to −1 were calculated, in a supercell of 80 atoms whose images lie 9.5 Å apart. There, at one mean-value k-point, away from Γ, VASP relaxed eleven defect structures with PBEsol, and then, with r²SCAN, the best at each charge that the defect held. A relaxation stops, often at its first step in the second functional, once it is predicted to gain under 4 meV more in the first or 8 meV in the second, and that gain is counted. One that runs out of steps may have up to 50 meV left. The size correction (after Kumagai and Oba) uses a static permittivity of 7.7 to 8.0 by axis.", "Aligned by the mean electrostatic potential, HSE06's valence-band top lies 0.86 eV below r²SCAN's, and its conduction-band bottom 0.42 eV above r²SCAN's, whose gap is 4.76 eV with the supercell's settings. The 4f electrons of Sm are held in the core, so any band edge, level or trapping that they would bring is left out. Unless it is said below, a deep level stays put while those edges move, so its depth changes by that edge's shift.", "The remaining notes are on the crystal's structure and ground state.", "Sm is calculated as trivalent, with its 4f electrons held in the core, so their moment and levels are left out. Its PAW file is pslibrary's, regenerated with an added f projector that was set by agreement with VASP.", "Sm's empty 4f level may really lie below the conduction band, and narrow the gap.", "The gap in r²SCAN is usually too narrow, unless a real 4f level lies inside it."], "caution": "Some of these results are doubtful; see the notes after them.", "structure": {"cell": {"a": 9.132, "b": 9.396, "c": 7.411, "beta": 111.13}, "sites": [["Cs", "4e", 0, 0.1, 0.25], ["Sm", "4e", 0, 0.5951, 0.25], ["C", "8f", 0.2207, 0.3739, 0.2401], ["O", "8f", 0.0855, 0.3811, 0.0971], ["O", "8f", 0.1779, 0.2202, 0.753], ["O", "8f", 0.2438, 0.4671, 0.3742]], "relaxed_in": "r²SCAN", "starting_structure": "a calculated one from the Alexandria database"}, "values": {"host_band_gap_eV": 6.05, "stable_charges": [1, 0], "further_charges_may_be_stable": true, "transition_levels": [{"charges": "+1/0", "above_valence_band_eV": null, "below_conduction_band_eV": null}], "formation_energy_with_fermi_level_at_valence_band_top_eV": {"+1": -2.58, "0": null, "-1": 8.33}, "formation_energy_with_fermi_level_in_mid_gap_eV": 0.44, "growth_for_these_energies": {"favours_the_defect": "most", "chemical_potentials_from_elements_at_0_K_eV": {"Ba": -4.79, "Cs": -2.17}, "in_equilibrium_with": ["elemental C", "solid Sm₂(CO₃)₃ (structure by analogy)", "solid BaCO₃ from the Materials Project", "solid Sm₂O₂(CO₃) (structure by analogy)"]}, "unpaired_electrons": {"+1": 0, "0": 1}}, "ground_state": {"method": "r²SCAN", "program": "our DFT code", "energy_above_hull_meV_per_atom": 13, "magnetic_order_without_4f_moments": "none"}, "notes_on_the_results": {"notes": ["It isn't known whether the defect can turn negative.", "At a charge of +1, it has 10 O at 2.77 to 3.50 Å and 4 C at 3.18 to 3.29 Å, where Cs had 10 O at 2.99 to 3.42 Å and 4 C at 3.29 Å. At a charge of 0 the defect has the localised electron. 35% of its orbital is on one C, with 49% in all on three O and 7% on one Ba nearby. The C's 3 bonds to O, of 1.27 to 1.32 Å, lengthen by between 0.06 and 0.11 Å. The C moves 0.29 Å out of the plane of those three.", "The following capture's numbers are only for information, and aren't settled, since the energy of one of its two charges isn't. At a charge of 0 the defect can capture a hole from the valence-band top, which frees 4.53 eV. The atoms then move, by 3.6 amu^½ Å in mass-weighted distance, and give 2.37 eV to phonons, so the emission peaks at 2.16 eV. Of that relaxation, 0.39 eV is the correction for the cell's size, mostly for the ions' polarisation beyond it. The motion and its forces are only those within the cell. By the forces that set off that motion, the phonons' mean energy is 100 meV, and so the Huang–Rhys factor is 24. That makes the band 1.14 eV wide at half its height in the cold, and 1.17 eV at 300 K. The two states' parabolas cross 0.49 eV up, which is the classical barrier to capture without light. Any error in HSE06's gap passes into these energies.", "At a charge of 0 the electron is loosely trapped. In our tests such ones came out up to 1.1 eV deeper than in HSE06, so that charge's energy and levels aren't settled.", "These numbers aren't settled, and are only for information. With the Fermi level at the valence-band top, the formation energy came out at 1.95 eV at a charge of 0. A localised carrier's energy is from an orbital of the distorted cell without it, and moves with its band edge from r²SCAN to HSE06. Counted from the valence-band top, the runs put the level (+1/0) at 4.53 eV.", "O₂ is taken as no richer than at 1000 K and 1 bar, and all else is at 0 K. With the Fermi level less than 2.58 eV above the valence-band top its energy is below zero, so it would form until it had pushed the Fermi level back.", "Only the nearest neighbours are listed, so longer bonds may be left out. HSE06 often makes so wide a gap too narrow, by a few tenths of an eV or, in the widest, by over 2 eV, so levels may lie further from one edge or both than is given, and one just inside the true gap may be missed. The edges' error also passes into the formation energies of charged states, and of those with a shallow or localised carrier.", "The remaining notes are on the crystal's structure and ground state.", "The crystal lies 13 meV per atom above another structure of this formula, one built by analogy with a form of CsPrC₂O₆, in space group P-1."], "on_the_method": {"known_error": "Twenty donors' levels were 0.15 eV from measured ones on average, but the seven deeper than 0.1 eV were 0.4 off and the worst 1.4; formation energies were 0.5 eV off for Schottky and Frenkel pairs, nearly all in halides, and a like calculation of neutral oxygen vacancies was 0.8 eV off."}}, "run_times": {"this_property": ["Our DFT code, r²SCAN single point (20 atoms, 36 k-points): 16 s on 4 vCPUs (Intel Xeon).", "Our DFT code, HSE06 single point with band energies (20 atoms, 18 k-points, bands at 1 k-point): 37 s on 16 vCPUs (AMD EPYC).", "Our DFT code, r²SCAN single point with band energies (20 atoms, 63 k-points, bands at 4 k-points): 33 s on 4 vCPUs (Intel Xeon).", "Our DFT code, r²SCAN DFPT Γ-point phonons, permittivity and Born charges with their ground state (20 atoms, 36 k-points): 3.6 min on 16 vCPUs (AMD EPYC).", "pydefect, finite-size charge corrections, 18 runs: 2 to 5 s each on 4 vCPUs, summing to 56 s.", "Its runs, timed or not, include those on the perfect crystal, and any on an element, but not those behind its hull of competing phases."]}}